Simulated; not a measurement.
{"formula": "Sr2Mg4InGe3", "space_group": "P-4m2", "property": "electric field gradients and quadrupole couplings", "method": {"name": "r²SCAN", "program": "dft", "known_error": "In our tests on 74 crystals, 83 quadrupole couplings of various elements lay typically 10% from the measured ones, and within 25% four times in five, though small ones can be far off."}, "notes": ["The gradients are for atoms at rest. Vzz is the tensor's principal value of largest size. A coupling is the size of eQVzz/h, for the isotope's tabulated quadrupole moment Q (Stone, IAEA, INDC(NDS)-0833, 2021). A site's number counts its element's sites in the structure's order.", "Spin–orbit coupling is left out, which can move the gradients at and beside In. In our tests it moved some heavy elements' by next to nothing, and Bi's in Bi₂Se₃ by over half."], "caution": "Some of these results are doubtful; see the notes after them.", "values": {"sites": {"Sr": {"Vzz_1e21_V_per_m2": 2.73, "asymmetry": 0.52, "isotope": "87Sr", "quadrupole_coupling_size_MHz": 20.1, "highest_NQR_line_MHz": 3.28}, "Mg1": {"Vzz_1e21_V_per_m2": 0.01}, "Mg2": {"Vzz_1e21_V_per_m2": -0.07, "asymmetry": 0.0, "isotope": "25Mg", "quadrupole_coupling_size_MHz": 0.336, "highest_NQR_line_MHz": 0.101}, "Mg3": {"Vzz_1e21_V_per_m2": -1.12, "asymmetry": 0.57, "isotope": "25Mg", "quadrupole_coupling_size_MHz": 5.41, "highest_NQR_line_MHz": 1.54}, "In": {"Vzz_1e21_V_per_m2": -20.7, "asymmetry": 0.0, "Vzz_axis": "along c", "isotope": "115In", "quadrupole_coupling_size_MHz": 387, "highest_NQR_line_MHz": 64.5}, "Ge1": {"Vzz_1e21_V_per_m2": -10.2, "asymmetry": 0.0, "isotope": "73Ge", "quadrupole_coupling_size_MHz": 48.2, "highest_NQR_line_MHz": 8.03}, "Ge2": {"Vzz_1e21_V_per_m2": 0.74, "asymmetry": 0.01, "isotope": "73Ge", "quadrupole_coupling_size_MHz": 3.5, "highest_NQR_line_MHz": 0.583}}}, "structure": {"cell": {"a": 4.564, "c": 11.673}, "sites": [["Sr", "2g", 0, 0.5, 0.2443], ["Mg", "1a", 0, 0, 0], ["Mg", "1b", 0.5, 0.5, 0], ["Mg", "2g", 0, 0.5, 0.6425], ["In", "1c", 0.5, 0.5, 0.5], ["Ge", "1d", 0, 0, 0.5], ["Ge", "2g", 0, 0.5, 0.8667]], "relaxed_in": "r²SCAN", "starting_structure": "a calculated one from the Alexandria database"}, "ground_state": {"method": "r²SCAN", "program": "dft", "energy_above_hull_meV_per_atom": 57, "magnetic_order": "none"}, "notes_on_the_results": {"notes": ["By Löwdin's projections, In's p orbital along the axis of Vzz holds 1.20 electrons, and the two across it 0.71 each on average. These counts move charge from anions to cations, so they compare only between sites with like neighbours, and to about 0.03 electron. In our tests such counts followed large changes of a gradient, but not always those of about 10%.", "At Sr, Mg1, Mg2, Mg3, Ge1 and Ge2, a coarser mesh of k-points may change the gradient by up to a quarter, or by 0.04 × 10²¹ V/m² where it is small.", "At Mg1 the asymmetry comes out as 0.00, and 25Mg's coupling and highest NQR line as 0.071 and 0.021 MHz. Only Vzz is given as a value, and it shows only that the gradient is near zero, since in a metal so small a one may be mostly the k-mesh's noise."]}, "run_times": {"this_property": ["r²SCAN single point with electric field gradients, 2 runs (10 atoms): 16 s (768 k-points) and 24 s (1,620 k-points) on 16 vCPUs (AMD EPYC).", "r²SCAN single point (10 atoms, 384 k-points): 36 s on 4 vCPUs (AMD EPYC).", "Together these used 13 vCPU-minutes."]}}